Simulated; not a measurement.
{"formula": "KCu4AsS4", "space_group": "P2_1", "property": "relaxed structure and ground state", "method": {"name": "revPBE", "program": "dft", "in_general": "The crystal is relaxed with density functional theory in a plane-wave PAW code, using revPBE, a GGA functional, with spin. DFT starts from a learned potential's guess (PET-MAD or PET-OMat) where that lies near the starting structure, and from the starting structure too where the guess goes far. A few collinear magnetic orders are tried wherever a moment survives, and the relaxation keeps the starting symmetry unless such an order lowers it. All this is at 0 K, for perfectly ordered crystals, without zero-point energy, spin–orbit coupling, a Hubbard U or long-range dispersion forces."}, "structure": {"cell": {"a": 6.683, "b": 6.567, "c": 10.325, "beta": 105.91}, "sites": [["K", "2a", 0.1526, 0, 0.1382], ["Cu", "2a", 0.1317, 0.5694, 0.3995], ["Cu", "2a", 0.207, 0.2214, 0.5426], ["Cu", "2a", 0.3751, 0.182, 0.9007], ["Cu", "2a", 0.4791, 0.9297, 0.5088], ["As", "2a", 0.302, 0.7168, 0.7456], ["S", "2a", 0.042, 0.5197, 0.5989], ["S", "2a", 0.1039, 0.9723, 0.7999], ["S", "2a", 0.3608, 0.52, 0.9397], ["S", "2a", 0.4362, 0.6906, 0.354]], "relaxed_in": "revPBE", "starting_structure": "a measured one from the Crystallography Open Database", "before_relaxation": {"space_group": "P2_1", "cell": {"a": 6.616, "b": 6.387, "c": 9.557, "beta": 103.38}, "sites": [["K", "2a", 0.1787, 0, 0.1367], ["Cu", "2a", 0.1379, 0.4965, 0.3891], ["Cu", "2a", 0.2065, 0.1414, 0.5634], ["Cu", "2a", 0.426, 0.1211, 0.8755], ["Cu", "2a", 0.4773, 0.8515, 0.5144], ["As", "2a", 0.2947, 0.6365, 0.7478], ["S", "2a", 0.035, 0.4436, 0.6034], ["S", "2a", 0.1169, 0.9042, 0.8069], ["S", "2a", 0.3341, 0.4398, 0.9491], ["S", "2a", 0.4385, 0.6191, 0.3415]]}}, "values": {"volume_Å3_per_atom": 21.79, "density_g_per_cm3": 3.78, "formation_energy_eV_per_atom": -0.341, "band_gap_eV": 1.34, "least_direct_gap_eV": 1.36, "magnetic_order": "none"}, "measured": ["Measured at an unlisted temperature: a = 6.616 Å, b = 6.387 Å, c = 9.557 Å and β = 103.38° (Yao et al., Journal of Solid State Chemistry, 2012; COD 1562758). The relaxed volume is 10.9% larger. In the measured cell, the relaxed fractional coordinates put the farthest atom 0.46 Å from its measured place."], "notes_on_the_results": {"notes": ["Relaxed KCu₄AsS₄: space group P2_1, 20 atoms in the primitive cell, 21.79 Å³ per atom, 3.78 g/cm³", "Neighbours: K has 6 S at 3.22 to 3.68 Å, 1 Cu at 3.41 Å and 2 As at 3.79 and 3.83 Å [1 more S at 3.99 Å]. Cu1 has 4 S (3 at 2.31 to 2.35 and 1 at 3.18 Å) and 3 Cu (1 at 2.67 and 2 at 2.69 Å) [CuS₄, with angles of 87 to 132°; 1 more S at 3.79 Å]. Cu2 has 3 S (1 at 2.31, 1 at 2.34 and 1 at 2.40 Å) and 4 Cu (1 at 2.68, 2 at 2.69 and 1 at 2.73 Å). Cu3 has 4 S (3 at 2.26 to 2.32 and 1 at 3.21 Å) [CuS₄, with angles of 94 to 127°]. Cu4 has 2 S at 2.20 Å (170° apart), 3 Cu (1 at 2.67, 1 at 2.68 and 1 at 2.73 Å) and 1 As at 3.30 Å [1 more As at 3.83 Å]. As has 3 S (1 at 2.30, 1 at 2.33 and 1 at 2.36 Å), 5 Cu at 3.30 to 3.70 Å and 2 K at 3.79 and 3.83 Å. S1 has 4 Cu (3 at 2.31 to 2.40 and 1 at 3.18 Å), 1 As at 2.36 Å and 1 K at 3.32 Å. S2 and S3 have 2 Cu at 2.26 to 2.32 Å, 1 As at 2.30 to 2.33 Å and 2 K at 3.31 to 3.68 Å. S4 has 5 Cu (4 at 2.20 to 2.35 and 1 at 3.21 Å) and 1 K at 3.22 Å.", "DFT ends in this structure both from the starting structure and from a learned potential's guess.", "Formation energy: −0.341 eV per atom, from bcc K (space group Im-3m), fcc Cu (space group Fm-3m), grey As (space group R-3m) and orthorhombic S₈ (space group Fddd).", "Magnetism: no moments survive from a start with parallel spins.", "Band gap (revPBE): 1.34 eV, indirect, from a point near k = (0.25, 0, −0.25) to a point near k = (0.17, 0, −0.24). At their nearest, the two edges' k-points lie 0.08 Å⁻¹ apart. The least direct gap is 1.36 eV, at a point near k = (0.2, 0, −0.24). Here k is in the reciprocal axes of the conventional cell."]}, "run_times": {"this_calculation": ["revPBE single point, 3 runs (20 atoms): from 36 s (24 k-points, spin-polarised) to 62 s (90 k-points) on 4 vCPUs (Intel Xeon), summing to 2.3 min.", "revPBE relaxation, 4 runs (20 atoms): from 17 s (12 k-points, 2 steps) to 80 s (24 k-points, 10 steps) on 4 vCPUs (Intel Xeon), summing to 2.9 min.", "revPBE single point with band energies (20 atoms, 24 k-points, bands at 75 k-points): 24 s on 16 vCPUs (AMD EPYC).", "revPBE single point with band energies, 2 runs (20 atoms, 24 k-points): 31 s (bands at 30 k-points) and 33 s (bands at 26 k-points) on 4 vCPUs (Intel Xeon).", "Together these used 31 vCPU-minutes."]}}